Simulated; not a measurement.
{"series": "H replaced by Cl, on Ge(110), with one H on each top Ge atom", "what_changes": "the coverage", "about": "These values are gathered from the members' own records, and the series may have further members that aren't given here. A pair of members is compared in the methods that have both. The methods disagree on it if two put it in opposite orders, each by more than any stated margin, and it's otherwise too close to tell if one is within that margin. Signs are counted likewise. A percentage is null where the mean size is within the margin. Agreement between methods doesn't show that they're right.", "quantities": [{"quantity": "the mean energy of H(surface) + HCl(g) → Cl(surface) + H₂(g), in eV", "methods_and_checks": ["r²SCAN+rVV10, on the lowest structures that a search on learned potentials and DFT's relaxations found. A mean or a change counts from the starting surface. RPBE, rev-vdW-DF2 and HSE06 are single points on the r²SCAN+rVV10 structures and lattice, and of those only rev-vdW-DF2 has dispersion. The cell keeps the untreated lattice, so a modified layer can be strained. Energies have no zero-point, thermal or spin–orbit terms, and none is a barrier. Against measurements, r²SCAN+rVV10 overbound atoms on metals by a mean 12% of their bonds (28% for halogens), where RPBE erred by 5%, and its shifts of levels were off by 38%. Both missed our marks. No binding energy was checked on a semiconductor."], "members": [{"member": "0.7 per nm², or 1/6 for each (1×1) cell of the unreconstructed face", "note": "The added atoms lie on the surface, and break none of its back bonds.", "r²SCAN+rVV10": -0.74, "RPBE": -0.52, "rev-vdW-DF2": -0.77, "HSE06": -0.52}, {"member": "2.2 per nm², or 1/2 for each (1×1) cell of the unreconstructed face", "note": "The added atoms lie on the surface, and break none of its back bonds.", "r²SCAN+rVV10": -0.73, "RPBE": -0.47, "rev-vdW-DF2": -0.75, "HSE06": -0.5}, {"member": "4.4 per nm², or 1 for each (1×1) cell of the unreconstructed face", "note": "The added atoms lie on the surface, and break none of its back bonds.", "r²SCAN+rVV10": -0.69, "RPBE": -0.41, "rev-vdW-DF2": -0.71, "HSE06": -0.45}, {"member": "6.6 per nm², or 3/2 for each (1×1) cell of the unreconstructed face", "note": "The added atoms lie on the surface, and break none of its back bonds.", "r²SCAN+rVV10": -0.58, "RPBE": -0.29, "rev-vdW-DF2": -0.59, "HSE06": -0.34}, {"member": "8.8 per nm², or 2 for each (1×1) cell of the unreconstructed face", "note": "The added atoms lie on the surface, and break none of its back bonds.", "r²SCAN+rVV10": -0.49, "RPBE": -0.17, "rev-vdW-DF2": -0.49, "HSE06": -0.23}], "agreement": {"margin": 0.03, "all methods": {"on_each_member's_sign": {"agree": 5, "disagree": 0}, "on_each_pair's_order": {"agree": 9, "disagree": 0, "too_close_to_tell": 1}}, "RPBE against r²SCAN+rVV10": {"on_each_member's_sign": {"agree": 5, "disagree": 0}, "on_each_pair's_order": {"agree": 9, "disagree": 0, "too_close_to_tell": 1}, "mean_difference": 0.274, "mean_absolute_difference_as_percent_of_the_mean_size": 42.4, "mean_absolute_difference_in_changes_between_members_as_percent_of_their_mean_size": 35.4}, "rev-vdW-DF2 against r²SCAN+rVV10": {"on_each_member's_sign": {"agree": 5, "disagree": 0}, "on_each_pair's_order": {"agree": 9, "disagree": 0, "too_close_to_tell": 1}, "mean_difference": -0.016, "mean_absolute_difference_as_percent_of_the_mean_size": 2.5, "mean_absolute_difference_in_changes_between_members_as_percent_of_their_mean_size": 10.8}, "HSE06 against r²SCAN+rVV10": {"on_each_member's_sign": {"agree": 5, "disagree": 0}, "on_each_pair's_order": {"agree": 9, "disagree": 0, "too_close_to_tell": 1}, "mean_difference": 0.238, "mean_absolute_difference_as_percent_of_the_mean_size": 36.8, "mean_absolute_difference_in_changes_between_members_as_percent_of_their_mean_size": 13.8}}}, {"quantity": "the rise of the vacuum level over the slab's inside, in eV", "methods_and_checks": ["r²SCAN+rVV10, on the lowest structures that a search on learned potentials and DFT's relaxations found. A mean or a change counts from the starting surface. RPBE, rev-vdW-DF2 and HSE06 are single points on the r²SCAN+rVV10 structures and lattice, and of those only rev-vdW-DF2 has dispersion. The cell keeps the untreated lattice, so a modified layer can be strained. Energies have no zero-point, thermal or spin–orbit terms, and none is a barrier. Against measurements, r²SCAN+rVV10 overbound atoms on metals by a mean 12% of their bonds (28% for halogens), where RPBE erred by 5%, and its shifts of levels were off by 38%. Both missed our marks. No binding energy was checked on a semiconductor."], "members": [{"member": "0.7 per nm², or 1/6 for each (1×1) cell of the unreconstructed face", "r²SCAN+rVV10": 0.24, "RPBE": 0.23, "rev-vdW-DF2": 0.24, "HSE06": 0.25}, {"member": "2.2 per nm², or 1/2 for each (1×1) cell of the unreconstructed face", "r²SCAN+rVV10": 0.67, "RPBE": 0.64, "rev-vdW-DF2": 0.65, "HSE06": 0.7}, {"member": "4.4 per nm², or 1 for each (1×1) cell of the unreconstructed face", "r²SCAN+rVV10": 1.16, "RPBE": 1.1, "rev-vdW-DF2": 1.11, "HSE06": 1.2}, {"member": "6.6 per nm², or 3/2 for each (1×1) cell of the unreconstructed face", "r²SCAN+rVV10": 1.57, "RPBE": 1.48, "rev-vdW-DF2": 1.49, "HSE06": 1.64}, {"member": "8.8 per nm², or 2 for each (1×1) cell of the unreconstructed face", "r²SCAN+rVV10": 1.85, "RPBE": 1.73, "rev-vdW-DF2": 1.74, "HSE06": 1.93}], "agreement": {"margin": 0.03, "all methods": {"on_each_member's_sign": {"agree": 5, "disagree": 0}, "on_each_pair's_order": {"agree": 10, "disagree": 0}}, "RPBE against r²SCAN+rVV10": {"on_each_member's_sign": {"agree": 5, "disagree": 0}, "on_each_pair's_order": {"agree": 10, "disagree": 0}, "mean_difference": -0.062, "mean_absolute_difference_as_percent_of_the_mean_size": 5.6, "mean_absolute_difference_in_changes_between_members_as_percent_of_their_mean_size": 6.8}, "rev-vdW-DF2 against r²SCAN+rVV10": {"on_each_member's_sign": {"agree": 5, "disagree": 0}, "on_each_pair's_order": {"agree": 10, "disagree": 0}, "mean_difference": -0.052, "mean_absolute_difference_as_percent_of_the_mean_size": 4.7, "mean_absolute_difference_in_changes_between_members_as_percent_of_their_mean_size": 6.8}, "HSE06 against r²SCAN+rVV10": {"on_each_member's_sign": {"agree": 5, "disagree": 0}, "on_each_pair's_order": {"agree": 10, "disagree": 0}, "mean_difference": 0.046, "mean_absolute_difference_as_percent_of_the_mean_size": 4.2, "mean_absolute_difference_in_changes_between_members_as_percent_of_their_mean_size": 4.4}}}, {"quantity": "the energy to take off GeCl(g), in eV", "methods_and_checks": ["r²SCAN+rVV10. Each value is one local removal from the lowest structure that a search found, with ligands from within 5 Å. What stays behind was only relaxed, so a value is an upper bound, and can jump by several eV between members with the atom that was within reach and how well its hole heals. All the methods share those structures, so their agreement doesn't make such a jump a trend in etching. None has been checked against a measurement. RPBE, rev-vdW-DF2 and HSE06 are single points on the r²SCAN+rVV10 structures and lattice, and of those only rev-vdW-DF2 has dispersion. The cell keeps the untreated lattice, so a modified layer can be strained. Energies have no zero-point, thermal or spin–orbit terms, and none is a barrier."], "members": [{"member": "0.7 per nm², or 1/6 for each (1×1) cell of the unreconstructed face", "note": "Bonds cut: 3 Ge–Ge, 1 Ge–H and 1 Ge–Cl. It had none of its 1 ligand, and took 1 from other atoms.", "r²SCAN+rVV10": 4.57, "RPBE": 3.2, "rev-vdW-DF2": 3.92, "HSE06": 4.17}, {"member": "2.2 per nm², or 1/2 for each (1×1) cell of the unreconstructed face", "note": "Bonds cut: 3 Ge–Ge, 1 Ge–H and 1 Ge–Cl. It had none of its 1 ligand, and took 1 from other atoms.", "r²SCAN+rVV10": 4.54, "RPBE": 3.06, "rev-vdW-DF2": 3.85, "HSE06": 4.11}, {"member": "4.4 per nm², or 1 for each (1×1) cell of the unreconstructed face", "note": "Bonds cut: 3 Ge–Ge. It had 1 of its 1 ligand already. Its own record lists a doubt.", "r²SCAN+rVV10": 4.5, "RPBE": 2.79, "rev-vdW-DF2": 3.67, "HSE06": 4.12}, {"member": "6.6 per nm², or 3/2 for each (1×1) cell of the unreconstructed face", "note": "Bonds cut: 3 Ge–Ge. It had 1 of its 1 ligand already. Its own record lists a doubt.", "r²SCAN+rVV10": 4.2, "RPBE": 2.35, "rev-vdW-DF2": 3.31, "HSE06": 3.77}, {"member": "8.8 per nm², or 2 for each (1×1) cell of the unreconstructed face", "note": "Bonds cut: 3 Ge–Ge. It had 1 of its 1 ligand already. Its own record lists a doubt.", "r²SCAN+rVV10": 3.73, "RPBE": 1.72, "rev-vdW-DF2": 2.79, "HSE06": 3.26}], "agreement": {"margin": 0.03, "all methods": {"on_each_member's_sign": {"agree": 5, "disagree": 0}, "on_each_pair's_order": {"agree": 8, "disagree": 0, "too_close_to_tell": 2}}, "RPBE against r²SCAN+rVV10": {"on_each_member's_sign": {"agree": 5, "disagree": 0}, "on_each_pair's_order": {"agree": 9, "disagree": 0, "too_close_to_tell": 1}, "mean_difference": -1.68, "mean_absolute_difference_as_percent_of_the_mean_size": 39.1, "mean_absolute_difference_in_changes_between_members_as_percent_of_their_mean_size": 81.7}, "rev-vdW-DF2 against r²SCAN+rVV10": {"on_each_member's_sign": {"agree": 5, "disagree": 0}, "on_each_pair's_order": {"agree": 9, "disagree": 0, "too_close_to_tell": 1}, "mean_difference": -0.8, "mean_absolute_difference_as_percent_of_the_mean_size": 18.6, "mean_absolute_difference_in_changes_between_members_as_percent_of_their_mean_size": 38.6}, "HSE06 against r²SCAN+rVV10": {"on_each_member's_sign": {"agree": 5, "disagree": 0}, "on_each_pair's_order": {"agree": 8, "disagree": 0, "too_close_to_tell": 2}, "mean_difference": -0.422, "mean_absolute_difference_as_percent_of_the_mean_size": 9.8, "mean_absolute_difference_in_changes_between_members_as_percent_of_their_mean_size": 10.4}}}, {"quantity": "the energy to take off GeCl₂(g), in eV", "methods_and_checks": ["r²SCAN+rVV10. Each value is one local removal from the lowest structure that a search found, with ligands from within 5 Å. What stays behind was only relaxed, so a value is an upper bound, and can jump by several eV between members with the atom that was within reach and how well its hole heals. All the methods share those structures, so their agreement doesn't make such a jump a trend in etching. None has been checked against a measurement. RPBE, rev-vdW-DF2 and HSE06 are single points on the r²SCAN+rVV10 structures and lattice, and of those only rev-vdW-DF2 has dispersion. The cell keeps the untreated lattice, so a modified layer can be strained. Energies have no zero-point, thermal or spin–orbit terms, and none is a barrier."], "members": [{"member": "2.2 per nm², or 1/2 for each (1×1) cell of the unreconstructed face", "note": "Bonds cut: 3 Ge–Ge, 1 Ge–H and 2 Ge–Cl. It had none of its 2 ligands, and took 2 from other atoms. Its own record lists a doubt.", "r²SCAN+rVV10": 4.1, "RPBE": 2.22, "rev-vdW-DF2": 3.1, "HSE06": 3.58}, {"member": "4.4 per nm², or 1 for each (1×1) cell of the unreconstructed face", "note": "Bonds cut: 3 Ge–Ge and 1 Ge–Cl. It had 1 of its 2 ligands, and took 1 from other atoms.", "r²SCAN+rVV10": 3.67, "RPBE": 1.62, "rev-vdW-DF2": 2.64, "HSE06": 3.05}, {"member": "6.6 per nm², or 3/2 for each (1×1) cell of the unreconstructed face", "note": "Bonds cut: 3 Ge–Ge and 1 Ge–Cl. It had 1 of its 2 ligands, and took 1 from other atoms. Its own record lists a doubt.", "r²SCAN+rVV10": 2.83, "RPBE": 0.49, "rev-vdW-DF2": 1.72, "HSE06": 2.19}, {"member": "8.8 per nm², or 2 for each (1×1) cell of the unreconstructed face", "note": "Bonds cut: 3 Ge–Ge and 1 Ge–Cl. It had 1 of its 2 ligands, and took 1 from other atoms. Its own record lists a doubt.", "r²SCAN+rVV10": 2.23, "RPBE": -0.45, "rev-vdW-DF2": 1.06, "HSE06": 1.46}], "agreement": {"margin": 0.03, "all methods": {"on_each_member's_sign": {"agree": 3, "disagree": 1}, "on_each_pair's_order": {"agree": 6, "disagree": 0}}, "RPBE against r²SCAN+rVV10": {"on_each_member's_sign": {"agree": 3, "disagree": 1}, "on_each_pair's_order": {"agree": 6, "disagree": 0}, "mean_difference": -2.24, "mean_absolute_difference_as_percent_of_the_mean_size": 69.8, "mean_absolute_difference_in_changes_between_members_as_percent_of_their_mean_size": 41.7}, "rev-vdW-DF2 against r²SCAN+rVV10": {"on_each_member's_sign": {"agree": 4, "disagree": 0}, "on_each_pair's_order": {"agree": 6, "disagree": 0}, "mean_difference": -1.08, "mean_absolute_difference_as_percent_of_the_mean_size": 33.6, "mean_absolute_difference_in_changes_between_members_as_percent_of_their_mean_size": 9.1}, "HSE06 against r²SCAN+rVV10": {"on_each_member's_sign": {"agree": 4, "disagree": 0}, "on_each_pair's_order": {"agree": 6, "disagree": 0}, "mean_difference": -0.637, "mean_absolute_difference_as_percent_of_the_mean_size": 19.9, "mean_absolute_difference_in_changes_between_members_as_percent_of_their_mean_size": 11.9}}}, {"quantity": "the energy to take off GeCl₄(g), in eV", "methods_and_checks": ["r²SCAN+rVV10. Each value is one local removal from the lowest structure that a search found, with ligands from within 5 Å. What stays behind was only relaxed, so a value is an upper bound, and can jump by several eV between members with the atom that was within reach and how well its hole heals. All the methods share those structures, so their agreement doesn't make such a jump a trend in etching. None has been checked against a measurement. RPBE, rev-vdW-DF2 and HSE06 are single points on the r²SCAN+rVV10 structures and lattice, and of those only rev-vdW-DF2 has dispersion. The cell keeps the untreated lattice, so a modified layer can be strained. Energies have no zero-point, thermal or spin–orbit terms, and none is a barrier."], "members": [{"member": "4.4 per nm², or 1 for each (1×1) cell of the unreconstructed face", "note": "Bonds cut: 3 Ge–Ge, 1 Ge–H and 4 Ge–Cl. It had none of its 4 ligands, and took 4 from other atoms.", "r²SCAN+rVV10": 5.49, "RPBE": 2.94, "rev-vdW-DF2": 4.38, "HSE06": 4.77}, {"member": "6.6 per nm², or 3/2 for each (1×1) cell of the unreconstructed face", "note": "Bonds cut: 3 Ge–Ge and 3 Ge–Cl. It had 1 of its 4 ligands, and took 3 from other atoms.", "r²SCAN+rVV10": 3.38, "RPBE": 0.76, "rev-vdW-DF2": 2.3, "HSE06": 2.45}, {"member": "8.8 per nm², or 2 for each (1×1) cell of the unreconstructed face", "note": "Bonds cut: 3 Ge–Ge and 3 Ge–Cl. It had 1 of its 4 ligands, and took 3 from other atoms.", "r²SCAN+rVV10": 2.3, "RPBE": -0.87, "rev-vdW-DF2": 1.09, "HSE06": 1.16}], "agreement": {"margin": 0.03, "all methods": {"on_each_member's_sign": {"agree": 2, "disagree": 1}, "on_each_pair's_order": {"agree": 3, "disagree": 0}}, "RPBE against r²SCAN+rVV10": {"on_each_member's_sign": {"agree": 2, "disagree": 1}, "on_each_pair's_order": {"agree": 3, "disagree": 0}, "mean_difference": -2.78, "mean_absolute_difference_as_percent_of_the_mean_size": 74.7, "mean_absolute_difference_in_changes_between_members_as_percent_of_their_mean_size": 19.4}, "rev-vdW-DF2 against r²SCAN+rVV10": {"on_each_member's_sign": {"agree": 3, "disagree": 0}, "on_each_pair's_order": {"agree": 3, "disagree": 0}, "mean_difference": -1.13, "mean_absolute_difference_as_percent_of_the_mean_size": 30.4, "mean_absolute_difference_in_changes_between_members_as_percent_of_their_mean_size": 4.1}, "HSE06 against r²SCAN+rVV10": {"on_each_member's_sign": {"agree": 3, "disagree": 0}, "on_each_pair's_order": {"agree": 3, "disagree": 0}, "mean_difference": -0.93, "mean_absolute_difference_as_percent_of_the_mean_size": 25.0, "mean_absolute_difference_in_changes_between_members_as_percent_of_their_mean_size": 13.2}}}]}